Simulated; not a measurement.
{"formula": "Fe7Ni5P4", "space_group": "P1", "property": "plasma frequency and Fermi velocity", "method": {"name": "r²SCAN", "program": "The DFT code and BoltzTraP2 26.3.1", "known_error": "In our tests on 28 metals, its plasma frequencies missed the measured ones by 13% in the median and were mostly too high, most of all in the magnets Fe and FeSn, at 1.7 and 2.6 times the measured."}, "notes": ["BoltzTraP2 interpolated the bands from 1838 irreducible k-points. The sums over the Fermi surface are at 300 K, without spin–orbit coupling. The plasma frequency is Drude's, unscreened. All electrons are taken to have one mean free path λ, which isn't calculated. Correlations that make electrons heavier are left out.", "These are the figures of the magnetic order that is given, and can change much with that order.", "The remaining notes are on the crystal's structure and ground state.", "r²SCAN puts the magnetic metals Cr, Fe and Co too low in energy beside many of their compounds, so one that has been made can seem unstable, most of all where that element is among its competing phases.", "r²SCAN can give a metal moments that are too large, or that the real one lacks, and can choose the wrong order."], "structure": {"cell": {"a": 4.41, "b": 6.717, "c": 6.711, "alpha": 83.18, "beta": 71.1, "gamma": 71.04}, "sites": [["Fe", "1a", 0, 0, 0], ["Fe", "1a", 0.0392, 0.8594, 0.6436], ["Fe", "1a", 0.3726, 0.1514, 0.2194], ["Fe", "1a", 0.5129, 0.2207, 0.851], ["Fe", "1a", 0.6139, 0.5873, 0.7053], ["Fe", "1a", 0.6822, 0.7923, 0.3651], ["Fe", "1a", 0.7786, 0.372, 0.062], ["Ni", "1a", 0.0843, 0.2415, 0.6435], ["Ni", "1a", 0.1861, 0.5754, 0.0868], ["Ni", "1a", 0.3259, 0.5183, 0.4287], ["Ni", "1a", 0.6249, 0.7957, 0.9864], ["Ni", "1a", 0.7566, 0.1374, 0.422], ["P", "1a", 0.1012, 0.528, 0.7913], ["P", "1a", 0.1976, 0.8452, 0.278], ["P", "1a", 0.4712, 0.9502, 0.6911], ["P", "1a", 0.8959, 0.4271, 0.3724]], "relaxed_in": "r²SCAN", "starting_structure": "a calculated one from the Materials Project"}, "values": {"plasma_frequency_eV": 2.25, "rms_fermi_velocity_1e5_m_per_s": 2.01, "resistivity_times_mean_free_path_1e-16_ohm_m2": 24.7, "lowest_plasma_frequency_eV": 1.86, "highest_plasma_frequency_eV": 2.76, "resistivity_times_mean_free_path_along_best_axis_1e-16_ohm_m2": 18.4, "resistivity_times_mean_free_path_along_worst_axis_1e-16_ohm_m2": 33.0, "spin_polarisation_of_current_percent": 62}, "ground_state": {"method": "r²SCAN", "program": "dft", "energy_above_hull_meV_per_atom": 12, "magnetic_order": "ferromagnetic"}, "notes_on_the_results": {"notes": ["The plasma frequency is 2.76 eV along a, 2.03 at 21° from the normal to the ac plane and 1.86 at 22° from the normal to the ab plane, with a root mean square of 2.25.", "The resistivity times λ is 18.4 × 10⁻¹⁶ Ω m² at 4° from a, 27.0 at 17° from the normal to the ac plane and 33.0 at 18° from the normal to the ab plane, with a harmonic mean of 24.7.", "The mean plasma frequency is 2.03 eV for the majority spin and 0.98 eV for the minority spin, which add in squares. In these sums the two spins have 0.15 and 0.38 states per eV and atom, with root-mean-square velocities of 3.37 and 1.04 × 10⁵ m/s. With one relaxation time, the current's spin polarisation is 62%, in favour of the majority spin."]}, "run_times": {"this_property": ["r²SCAN single point with band energies, 12 runs (16 atoms, 640 k-points, spin-polarised): from 3.2 min (bands at 244 k-points) to 5.0 min (bands at 306 k-points) on 16 vCPUs (Intel Xeon), summing to 51 min.", "BoltzTraP2, band interpolation and Boltzmann transport, 3 runs (16 atoms, 16 bands): from 7 s (244 irreducible k-points) to 17 s (1,838 irreducible k-points) on 4 vCPUs (AMD EPYC), summing to 32 s.", "Together these used 14 vCPU-hours."]}}